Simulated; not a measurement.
{"material": "amorphous SiO₂/largely crystalline HfO₂ with an oxide layer of 75% Ga and 25% Te", "family": "dipole layers between amorphous silica and largely crystalline hafnia", "design": {"dopant": "Te", "codopant": "Ga", "share": 75}, "added_cations_1e14_per_cm2": {"Ga": 5.44, "Te": 1.81}, "method": "Learned potentials made this structure. NEP89 quenched the two films, and PET-MAD relaxed them, and then, with every mass set to 25 u, melted the middle of the stack at 5000 K, held it at 3200 K for 4.5 ps, cooled it to 1400 K in 9 ps and then to 100 K, and relaxed it. r²SCAN at 500 eV (PAW, Γ point, dipole correction) then relaxed it for up to 12 steps, towards 0.12 eV/Å. Atoms tagged 0 stayed where the potentials put them, and those tagged 2 moved as one body. The undoped stacks' and crystalline oxides' values were calculated beforehand in the DFT code, with the same PAW files. A threshold shift is the vacuum step of a blank, which is the same stack with a layer of HfO₂, less this stack's.", "check_against_measurements": "This method missed its check: for six elements, differences between mean shifts were 0.32 V off, where 0.25 was allowed and predicting no change gives 0.44. That supports a large change's direction, and not its size. The other quantities are unchecked. No measured shift was compared for Ga. No measured shift was compared for Te.", "limits": "There is no silicon channel, gate metal or fixed charge, and the layer was put at the interface by hand. The potentials have no explicit long-range electrostatics. PET-MAD's energies favour large dipoles more than r²SCAN's do, so it probably exaggerates differences between layers. The slab's free faces can set its gap. The melt's height is fixed by an assumed volume for each oxide, which the added thickness mostly repeats.", "note": "This is one small glass. Its step scatters from glass to glass by 0.6 to 1.2 V, depending on the layer, so only the mean of many is a prediction. A state's shares are as the DFT code divides it among the atoms, and another division would give other shares.", "zero_of_the_shifts": "The blank only adds HfO₂ to HfO₂, which should shift nothing, yet its vacuum step lies 0.26 ± 0.05 V from that of the stack with no layer, for an unknown cause. So the zero of these shifts is unsure by about that much, and those from the blank were mostly more negative than the measured ones. This layer's mean shift is negative from the blank and positive from the stack with no layer, so the calculation doesn't show which way it moves a threshold.", "threshold_shift_of_all_cells_V": {"mean": -0.071, "standard_error": 0.067, "cells": 128, "mean_from_the_stack_with_no_layer": 0.193}, "r2SCAN": {"vacuum_step_hafnia_less_silica_eV": -0.775, "slab_gap_eV": 2.449, "highest_filled_state_shares": {"O": 0.93, "Si": 0.0, "Hf": 0.07, "Ga": 0.0, "Te": 0.0}, "lowest_empty_state_shares": {"O": 0.4, "Si": 0.0, "Hf": 0.06, "Ga": 0.02, "Te": 0.51}, "threshold_shift_V": 0.321, "largest_force_left_eV_per_angstrom": 0.315, "dopants": {"Ga": {"effective_coordination_number": 3.92, "oxygen_bond_angstrom": 1.862, "share_of_its_oxygens_on_Si": 0.25, "share_of_its_oxygens_on_Hf": 0.65}, "Te": {"effective_coordination_number": 3.45, "oxygen_bond_angstrom": 1.924, "share_of_its_oxygens_on_Si": 0.29, "share_of_its_oxygens_on_Hf": 0.43}}, "Si_O_Si_bridges": 41, "oxygens_on_one_Si": 14, "O_O_bonds": 0}, "structure_from_the_learned_potentials": {"cell_angstrom": [10.5, 10.5, 29.0], "elements": "O O Si Si Si O O O Si O O Si O O Si O Si O Si Si O O O O O Si O Si O O O O Si O Si Si O O Si O O O O Si O O O O O O Si O O Si O O O O O O Si O Si O Si Si O O O Si Si O O O O O O O Hf O O Hf O Hf O Hf Hf O Hf O Hf Hf O O Hf O O O Hf O O O O O O Hf O O Hf O O Hf O O Hf O Hf O Hf O Hf Hf Hf O Hf O Hf O O O Hf O O O O O O O O O Hf O O Hf O O O O Ga O Ga Te Ga O O O O O Ga Te O O Ga Ga O", "tags": "111000111001100110111010000111100000001000100111101011110011111010111000221111211121221112211211222122211221112111112111122122111212121122111112111111111111111111111", "positions_angstrom": [[5.489, 9.369, 10.888], [9.463, 0.831, 10.615], [0.451, 6.32, 10.844], [5.177, 0.056, 6.873], [10.236, 8.836, 7.259], [8.065, 0.122, 8.573], [2.466, 3.026, 12.431], [1.583, 10.227, 10.468], [6.334, 2.715, 11.317], [1.141, 4.42, 7.653], [4.697, 5.555, 5.693], [1.213, 3.246, 11.457], [7.941, 2.928, 11.446], [2.021, 5.082, 5.288], [1.091, 3.98, 6.087], [3.086, 8.083, 15.251], [0.747, 0.684, 16.382], [6.965, 6.523, 6.836], [9.094, 10.056, 9.686], [4.816, 4.823, 9.491], [1.055, 6.371, 9.338], [5.476, 10.496, 8.436], [7.874, 6.934, 9.145], [4.266, 1.364, 6.474], [8.49, 2.088, 6.844], [3.159, 6.142, 5.819], [2.283, 10.496, 5.503], [5.224, 0.239, 10.009], [1.035, 4.88, 11.374], [1.483, 2.376, 10.121], [6.024, 5.256, 14.067], [9.384, 10.019, 6.463], [2.674, 8.983, 6.017], [4.204, 9.258, 6.594], [2.622, 1.268, 6.487], [8.585, 3.684, 6.5], [8.774, 4.814, 7.68], [2.877, 6.382, 7.406], [2.239, 1.0, 9.68], [6.706, 0.15, 6.267], [2.934, 7.616, 5.135], [1.292, 8.655, 6.848], [0.775, 7.78, 11.482], [8.154, 0.487, 6.994], [1.854, 2.555, 5.908], [8.516, 8.949, 10.706], [3.19, 4.641, 9.324], [3.437, 5.978, 13.151], [5.493, 3.616, 10.317], [9.471, 7.399, 7.067], [8.968, 0.171, 14.508], [7.084, 4.106, 5.909], [7.038, 7.31, 11.797], [9.08, 1.83, 11.834], [6.285, 1.206, 10.75], [5.059, 6.172, 10.296], [10.009, 3.853, 5.654], [5.543, 4.683, 8.056], [1.958, 9.391, 13.011], [9.356, 6.274, 11.041], [8.178, 7.337, 10.674], [9.897, 6.599, 18.555], [1.923, 8.951, 11.432], [2.164, 1.002, 8.046], [5.658, 3.68, 14.167], [2.068, 5.464, 8.469], [10.384, 2.698, 12.208], [3.786, 0.958, 10.157], [5.661, 2.9, 12.772], [8.352, 6.4, 7.699], [6.032, 5.204, 6.583], [10.206, 9.215, 8.84], [9.594, 3.349, 22.221], [2.088, 10.21, 21.602], [5.46, 3.851, 19.011], [6.631, 3.034, 15.243], [5.806, 7.846, 15.842], [0.447, 0.985, 17.966], [3.53, 8.61, 22.05], [2.442, 3.869, 17.935], [7.933, 4.41, 20.252], [1.044, 8.418, 14.45], [10.172, 8.694, 23.865], [6.142, 3.691, 21.054], [2.118, 1.615, 23.527], [3.299, 1.574, 21.864], [9.828, 8.338, 17.555], [4.943, 5.557, 20.841], [6.28, 3.412, 17.145], [4.347, 3.392, 22.017], [8.905, 1.431, 22.016], [1.068, 0.105, 19.871], [2.712, 10.214, 18.536], [7.029, 4.766, 22.761], [6.161, 10.465, 21.031], [9.861, 3.436, 18.287], [9.984, 7.044, 21.98], [7.431, 7.757, 23.792], [6.156, 6.63, 22.84], [4.484, 2.34, 17.059], [10.099, 10.185, 21.725], [1.723, 3.566, 21.727], [2.199, 8.662, 23.681], [6.994, 2.151, 21.928], [5.025, 1.564, 20.29], [0.845, 6.936, 23.44], [1.942, 6.825, 21.742], [2.5, 1.768, 19.908], [3.738, 8.451, 18.266], [2.522, 5.129, 20.022], [2.111, 5.041, 23.75], [4.232, 1.028, 18.546], [4.982, 5.325, 16.694], [3.21, 8.193, 10.904], [8.95, 1.501, 18.568], [8.01, 0.73, 20.08], [8.938, 5.253, 21.982], [7.131, 1.675, 17.647], [1.145, 3.457, 19.592], [8.793, 10.118, 17.747], [1.176, 6.799, 19.788], [3.242, 5.186, 22.041], [0.73, 3.398, 23.421], [5.225, 7.093, 18.534], [8.601, 8.553, 22.387], [10.114, 1.433, 23.709], [6.857, 9.769, 17.039], [0.031, 5.067, 20.292], [5.585, 9.924, 18.966], [7.598, 10.347, 22.385], [4.138, 5.345, 18.824], [10.135, 5.224, 23.762], [2.036, 1.501, 15.9], [5.615, 8.401, 21.603], [7.702, 6.941, 21.417], [4.688, 10.027, 16.754], [4.16, 6.777, 23.102], [4.526, 0.034, 22.288], [7.804, 7.961, 17.385], [0.837, 9.524, 16.29], [4.692, 6.486, 14.84], [5.074, 10.277, 13.66], [4.038, 3.673, 14.739], [0.906, 10.283, 23.315], [0.543, 6.475, 13.705], [7.589, 10.282, 15.289], [8.614, 0.994, 13.152], [9.923, 1.094, 15.495], [8.952, 4.988, 18.826], [0.101, 7.063, 16.057], [6.505, 6.606, 17.24], [10.449, 5.404, 15.104], [2.905, 3.077, 16.314], [5.066, 7.782, 13.168], [1.653, 4.494, 15.138], [2.487, 6.877, 18.126], [0.418, 8.762, 19.249], [3.126, 8.23, 20.133], [4.278, 9.485, 15.029], [6.365, 9.114, 12.588], [9.776, 9.309, 14.154], [7.579, 5.078, 17.463], [4.235, 6.939, 11.673], [2.761, 4.353, 13.536], [10.385, 1.763, 20.253]]}, "structure_after_r2SCAN": {"cell_angstrom": [10.5, 10.5, 29.0], "elements": "O O Si Si Si O O O Si O O Si O O Si O Si O Si Si O O O O O Si O Si O O O O Si O Si Si O O Si O O O O Si O O O O O O Si O O Si O O O O O O Si O Si O Si Si O O O Si Si O O O O O O O Hf O O Hf O Hf O Hf Hf O Hf O Hf Hf O O Hf O O O Hf O O O O O O Hf O O Hf O O Hf O O Hf O Hf O Hf O Hf Hf Hf O Hf O Hf O O O Hf O O O O O O O O O Hf O O Hf O O O O Ga O Ga Te Ga O O O O O Ga Te O O Ga Ga O", "tags": "111000111001100110111010000111100000001000100111101011110011111010111000221111211121221112211211222122211221112111112111122122111212121122111112111111111111111111111", "positions_angstrom": [[5.521, 9.285, 10.852], [9.48, 0.844, 10.6], [0.518, 6.381, 10.832], [5.177, 0.056, 6.873], [10.236, 8.836, 7.259], [8.065, 0.122, 8.573], [2.456, 3.107, 12.56], [1.601, 10.263, 10.432], [6.313, 2.636, 11.316], [1.141, 4.42, 7.653], [4.697, 5.555, 5.693], [1.322, 3.356, 11.455], [7.909, 2.899, 11.451], [2.021, 5.082, 5.288], [1.091, 3.98, 6.087], [3.484, 8.262, 15.357], [1.224, 1.042, 16.391], [6.965, 6.523, 6.836], [9.104, 10.061, 9.684], [4.827, 4.757, 9.502], [1.045, 6.372, 9.305], [5.476, 10.496, 8.436], [7.904, 6.9, 9.155], [4.266, 1.364, 6.474], [8.49, 2.088, 6.844], [3.159, 6.142, 5.819], [2.283, 10.496, 5.503], [5.245, 0.172, 10.014], [1.213, 5.012, 11.419], [1.647, 2.442, 10.155], [6.109, 5.301, 13.767], [9.384, 10.019, 6.463], [2.674, 8.983, 6.017], [4.204, 9.258, 6.594], [2.622, 1.268, 6.487], [8.585, 3.684, 6.5], [8.774, 4.814, 7.68], [2.877, 6.382, 7.406], [2.291, 1.028, 9.679], [6.706, 0.15, 6.267], [2.934, 7.616, 5.135], [1.292, 8.655, 6.848], [0.766, 7.88, 11.369], [8.154, 0.487, 6.994], [1.854, 2.555, 5.908], [8.537, 8.927, 10.682], [3.194, 4.645, 9.319], [3.465, 6.082, 13.167], [5.452, 3.479, 10.274], [9.471, 7.399, 7.067], [9.374, 0.461, 14.59], [7.084, 4.106, 5.909], [7.124, 7.251, 11.8], [9.16, 1.913, 11.781], [6.307, 1.107, 10.798], [5.121, 6.05, 10.377], [10.009, 3.853, 5.654], [5.543, 4.683, 8.056], [2.178, 9.389, 12.9], [9.432, 6.25, 11.051], [8.245, 7.297, 10.672], [10.242, 7.14, 18.73], [1.978, 8.958, 11.338], [2.164, 1.002, 8.046], [5.778, 3.76, 14.068], [2.068, 5.464, 8.469], [10.388, 2.91, 12.002], [3.825, 0.909, 10.172], [5.642, 2.83, 12.781], [8.352, 6.4, 7.699], [6.032, 5.204, 6.583], [10.206, 9.215, 8.84], [10.198, 3.854, 22.238], [2.692, 10.714, 21.619], [6.009, 4.238, 18.961], [6.823, 3.275, 15.172], [6.227, 7.8, 15.413], [0.999, 1.469, 17.967], [4.135, 9.115, 22.067], [3.01, 4.232, 17.958], [8.49, 4.886, 20.244], [1.49, 8.685, 14.566], [10.777, 9.198, 23.882], [6.724, 4.15, 21.06], [2.723, 2.119, 23.544], [3.904, 2.078, 21.881], [10.27, 8.779, 17.606], [5.534, 6.021, 20.785], [6.756, 3.881, 17.053], [4.952, 3.896, 22.033], [9.51, 1.935, 22.033], [1.642, 0.562, 19.877], [3.282, 10.704, 18.537], [7.634, 5.27, 22.778], [6.766, 11.024, 21.088], [10.4, 3.995, 18.297], [10.589, 7.548, 21.996], [8.036, 8.261, 23.809], [6.76, 7.134, 22.857], [5.034, 2.6, 17.083], [10.703, 10.689, 21.742], [2.328, 4.07, 21.744], [2.804, 9.166, 23.697], [7.589, 2.65, 22.005], [5.609, 2.146, 20.418], [1.45, 7.441, 23.457], [2.546, 7.33, 21.759], [3.086, 2.245, 19.944], [4.099, 8.846, 18.193], [3.09, 5.604, 20.026], [2.716, 5.545, 23.767], [4.763, 1.538, 18.72], [5.365, 5.514, 16.646], [3.209, 8.131, 10.753], [9.561, 2.059, 18.595], [8.59, 1.344, 20.112], [9.543, 5.758, 21.998], [7.783, 2.214, 17.618], [1.7, 3.962, 19.64], [9.367, 10.587, 17.928], [1.665, 7.271, 19.866], [3.847, 5.691, 22.058], [1.335, 3.903, 23.438], [5.641, 7.507, 18.299], [9.206, 9.057, 22.404], [10.719, 1.938, 23.726], [7.426, 10.455, 17.247], [0.611, 5.551, 20.343], [6.219, 10.615, 19.041], [8.203, 10.851, 22.402], [4.687, 5.74, 18.795], [10.739, 5.728, 23.778], [2.516, 1.819, 15.862], [6.22, 8.906, 21.62], [8.304, 7.454, 21.436], [5.35, 10.024, 16.808], [4.765, 7.281, 23.119], [5.131, 0.538, 22.305], [8.204, 8.52, 17.266], [1.339, 9.887, 16.384], [4.865, 6.472, 14.736], [5.426, 10.293, 13.661], [4.196, 3.936, 14.762], [1.511, 10.788, 23.332], [0.768, 6.875, 13.747], [7.995, 10.734, 15.407], [8.96, 1.14, 13.183], [10.381, 1.427, 15.515], [9.379, 5.5, 18.769], [0.508, 7.353, 16.191], [6.96, 7.133, 17.014], [10.632, 5.828, 15.118], [3.413, 3.305, 16.406], [5.132, 7.836, 13.07], [1.691, 4.767, 15.178], [2.832, 7.311, 18.152], [0.984, 9.232, 19.266], [3.754, 8.716, 20.124], [4.987, 9.393, 15.124], [6.509, 9.082, 12.499], [10.185, 9.579, 14.376], [8.039, 5.58, 17.341], [4.265, 6.976, 11.632], [2.746, 4.488, 13.606], [10.994, 2.27, 20.264]]}, "run_times": ["melt and quench of 2 cells with the learned potential PET-MAD, 64 runs (165 atoms): 2,039 to 6,008 s each on 4 vCPUs (AMD EPYC, Intel Xeon).", "r²SCAN relaxation, 128 runs (165 atoms): 120 to 684 s each on 16 vCPUs (AMD EPYC, Intel Xeon).", "HSE06 single point, 4 runs (165 atoms): 611 to 783 s each on 16 vCPUs (AMD EPYC)."]}